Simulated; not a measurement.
{"material": "TiN(001) on S-ended Ti₂SC(0001) (211 MAX structure)", "family": "metal films on conducting carbides and nitrides", "design": {"metal": "TiN(001)", "substrate": "Ti2SC(0001):S"}, "interface": "TiN(001) on S-ended Ti₂SC(0001) (211 MAX structure)", "metal_structure": "rock salt", "model": "A clean film on a clean face, at 0 K. It is strained to a common cell with at least six of its atoms to a layer, and never to a smaller one or a multiple of that, even where the two lattices match, so it usually meets the face at many different sites. The work of adhesion is the work to part them, or twice the metal's surface energy if that is less. The contact angle follows from it by the Young–Dupré equation.", "method": "r²SCAN+rVV10 with PAW at 450 eV, in the DFT code. The learned potential PET-MAD searched for the face's reconstruction and the film's placing, and DFT relaxed the lowest that it found, with the ceramic's lower half held and the film's outer layers rigid. There is no dipole correction. Each material's crystal and surface energy, and an insulator's band edges, were calculated once beforehand, and aren't among this design's timed runs.", "check_against_measurements": {"summary": "The work of adhesion was compared with published wetting, mostly read at second hand (Samsonov 1980, Xiao 1996, Nicholas 1998, Frage 2002, and others). Nearly all is of liquid drops, whose works were divided by 0.78, the median ratio of the liquids' measured tensions to the calculated surface energies. Only six pairs on these crystals were scored, too few for a verdict. Changes between Ag, Cu, Co and Ni on TiN were 0.89 J/m² off, against 1.68 for predicting none. The one change of substrate was 2.7 J/m² off, against a single doubtful angle for Co on ZrN, so the least change is supported only for a change of metal. On TiN and TiC, Ag, Cu, Co and Sn came out 0.5 to 1.2 J/m² too high. Pairs that reacted in the laboratory or were disputed were left out, though some are allowed here, such as Co on TiC. The angle was not scored, and the height is unchecked. Those six are all on the rock salt structure. Two that were found later, Cu on Mo₂C and Ag on Ti₂SnC, were missed by 0.1 and 0.2 J/m². The second was calculated to wet fully, so its value is just twice silver's surface energy. The other structures are unchecked, as are films of Sb, Bi and compounds.", "properties": {"work of adhesion": {"bar": "missed, with an error in a change of 1.30 J/m² where at most 0.45 was allowed, on 4 independent changes where 8 were needed", "least_change_taken_as_resolved": "1.5 J/m²"}}}, "known_limit": "The work to part is the strained film's, while the metal's surface energy is the unstrained one. The contact angle, the cap on the work of adhesion and any interface energy therefore mix the two, and may be biased where the strain changes the film's area by over 5%, as it does in this cell. The size of that bias wasn't calculated.", "warnings": ["This face's ending names its highest atoms, or an ionic crystal's highest cation, which needn't make up its whole outer plane.", "The film is perfectly ordered, and none of its elements is let gather at a face. Its contact angle is only formal."], "work_of_adhesion_J_per_m2": 1.73, "work_to_part_J_per_m2": 1.73, "work_to_part_before_sides_relax_J_per_m2": 2.37, "work_to_part_by_PET_MAD_J_per_m2": 0.96, "given_back_as_sides_relax_J_per_m2": {"film": 0.53, "ceramic": 0.11}, "contact_angle_degrees": 92, "metal_surface_energy_J_per_m2": 1.78, "ceramic_surface_energy_mean_of_both_faces_J_per_m2": 2.76, "first_layer_above_highest_ceramic_atom_angstrom": 2.51, "first_layer_to_nearest_ceramic_atom": {"N–S": {"least_angstrom": 2.78, "mean_angstrom": 2.91, "film_atoms": 11, "film_atoms_near_the_least": 11, "near_means_within_angstrom": 0.35}, "N–Ti": {"least_angstrom": 4.14, "mean_angstrom": 4.28, "film_atoms": 11, "film_atoms_near_the_least": 11, "near_means_within_angstrom": 0.35}, "N–C": {"least_angstrom": 5.32, "mean_angstrom": 5.44, "film_atoms": 11, "film_atoms_near_the_least": 11, "near_means_within_angstrom": 0.35}, "Ti–S": {"least_angstrom": 2.52, "mean_angstrom": 2.65, "film_atoms": 11, "film_atoms_near_the_least": 10, "near_means_within_angstrom": 0.35}, "Ti–Ti": {"least_angstrom": 4.11, "mean_angstrom": 4.26, "film_atoms": 11, "film_atoms_near_the_least": 11, "near_means_within_angstrom": 0.35}, "Ti–C": {"least_angstrom": 5.3, "mean_angstrom": 5.4, "film_atoms": 11, "film_atoms_near_the_least": 11, "near_means_within_angstrom": 0.35}}, "in_the_top_angstrom_of_a_cell_of_the_bare_face": "1 S", "area_angstrom2": 106.1, "film_principal_strains": [0.0696, 0.0105], "angle_as_laid_between_film_shortest_in_plane_bond_and_face_shortest_repeat_degrees": 3.2, "k_mesh": [3, 3, 1], "crystals": ["Ti₂SC is indexed in P63/mmc, with a = 3.195 Å, c = 11.201 Å, as DFT relaxed it. It started from the Crystallography Open Database's entry 9008971, which PET-MAD relaxed first."], "structure_relaxed_by_PET_MAD": {"cell_angstrom": [[4.793, 8.302, 0.0], [-11.184, 2.767, 0.0], [0.0, 0.0, 29.355]], "elements": ["S", "S", "S", "S", "S", "S", "S", "S", "S", "S", "S", "S", "Ti", "Ti", "Ti", "Ti", "Ti", "Ti", "Ti", "Ti", "Ti", "Ti", "Ti", "Ti", "C", "C", "C", "C", "C", "C", "C", "C", "C", "C", "C", "C", "Ti", "Ti", "Ti", "Ti", "Ti", "Ti", "Ti", "Ti", "Ti", "Ti", "Ti", "Ti", "S", "S", "S", "S", "S", "S", "S", "S", "S", "S", "S", "S", "Ti", "Ti", "Ti", "Ti", "Ti", "Ti", "Ti", "Ti", "Ti", "Ti", "Ti", "Ti", "C", "C", "C", "C", "C", "C", "C", "C", "C", "C", "C", "C", "Ti", "Ti", "Ti", "Ti", "Ti", "Ti", "Ti", "Ti", "Ti", "Ti", "Ti", "Ti", "Ti", "Ti", "Ti", "Ti", "Ti", "Ti", "Ti", "Ti", "Ti", "Ti", "Ti", "N", "N", "N", "N", "N", "N", "N", "N", "N", "N", "N", "Ti", "Ti", "Ti", "Ti", "Ti", "Ti", "Ti", "Ti", "Ti", "Ti", "Ti", "N", "N", "N", "N", "N", "N", "N", "N", "N", "N", "N", "Ti", "Ti", "Ti", "Ti", "Ti", "Ti", "Ti", "Ti", "Ti", "Ti", "Ti", "N", "N", "N", "N", "N", "N", "N", "N", "N", "N", "N", "Ti", "Ti", "Ti", "Ti", "Ti", "Ti", "Ti", "Ti", "Ti", "Ti", "Ti", "N", "N", "N", "N", "N", "N", "N", "N", "N", "N", "N"], "positions_angstrom": [[-6.334, 7.349, 14.96], [-3.165, 7.451, 14.9], [-0.021, 7.358, 14.941], [-7.982, 4.632, 14.996], [-4.69, 4.618, 14.934], [-1.641, 4.63, 14.88], [1.548, 4.58, 14.97], [-4.816, 10.191, 14.948], [-6.347, 1.896, 14.964], [-3.171, 1.783, 14.9], [-0.091, 1.85, 14.938], [3.186, 7.295, 14.943], [-7.982, 6.455, 13.422], [-4.756, 6.475, 13.384], [-1.608, 6.466, 13.36], [-9.593, 3.713, 13.409], [-6.371, 3.718, 13.413], [-3.181, 3.665, 13.357], [-0.033, 3.688, 13.383], [-6.38, 9.216, 13.399], [-3.186, 9.266, 13.387], [0.002, 9.222, 13.385], [-1.609, 0.881, 13.371], [1.584, 6.428, 13.395], [-4.781, 8.316, 12.171], [-1.596, 8.32, 12.16], [1.593, 8.28, 12.164], [-6.379, 5.543, 12.187], [-3.19, 5.54, 12.146], [-0.005, 5.529, 12.159], [3.199, 5.521, 12.183], [-7.982, 2.793, 12.186], [-4.79, 2.768, 12.166], [-1.598, 2.751, 12.148], [1.597, 2.769, 12.185], [4.798, 8.294, 12.174], [-6.388, 7.381, 11.079], [-3.193, 7.396, 11.059], [0.001, 7.38, 11.063], [-7.985, 4.623, 11.085], [-4.793, 4.619, 11.068], [-1.597, 4.612, 11.049], [1.601, 4.605, 11.077], [-4.79, 10.158, 11.075], [-6.39, 1.862, 11.073], [-3.196, 1.835, 11.056], [0.004, 1.839, 11.069], [3.198, 7.365, 11.071], [-7.989, 6.457, 9.363], [-4.793, 6.457, 9.363], [-1.598, 6.457, 9.363], [-9.586, 3.69, 9.363], [-6.391, 3.69, 9.363], [-3.195, 3.69, 9.363], [0.0, 3.69, 9.363], [-6.391, 9.224, 9.363], [-3.195, 9.224, 9.363], [0.0, 9.224, 9.363], [-1.598, 0.922, 9.363], [1.598, 6.457, 9.363], [-6.391, 7.38, 7.686], [-3.195, 7.38, 7.686], [0.0, 7.38, 7.686], [-7.988, 4.612, 7.686], [-4.793, 4.612, 7.686], [-1.598, 4.612, 7.686], [1.598, 4.612, 7.686], [-4.793, 10.147, 7.686], [-6.391, 1.845, 7.686], [-3.195, 1.845, 7.686], [0.0, 1.845, 7.686], [3.196, 7.38, 7.686], [-4.793, 8.302, 6.503], [-1.598, 8.302, 6.503], [1.598, 8.302, 6.503], [-6.391, 5.535, 6.503], [-3.195, 5.535, 6.503], [-0.0, 5.535, 6.503], [3.195, 5.535, 6.503], [-7.989, 2.768, 6.503], [-4.793, 2.768, 6.503], [-1.598, 2.768, 6.503], [1.598, 2.768, 6.503], [0.0, 0.0, 6.503], [-7.989, 6.458, 5.5], [-4.794, 6.458, 5.5], [-1.598, 6.458, 5.5], [-9.587, 3.69, 5.5], [-6.391, 3.69, 5.5], [-3.196, 3.69, 5.5], [-0.0, 3.69, 5.5], [-6.391, 9.225, 5.5], [-3.196, 9.225, 5.5], [-0.0, 9.225, 5.5], [-1.598, 0.923, 5.5], [1.597, 6.458, 5.5], [-14.589, 11.578, 17.612], [-5.392, 11.064, 17.62], [-7.832, 9.236, 17.611], [-10.082, 11.514, 17.597], [-12.314, 13.539, 17.61], [-14.361, 15.898, 17.606], [-7.276, 13.374, 17.537], [-10.3, 15.699, 17.521], [-16.956, 9.729, 17.612], [-5.19, 15.465, 17.604], [-12.004, 9.342, 17.551], [-16.771, 11.77, 17.626], [-7.643, 11.344, 17.623], [-9.979, 9.308, 17.607], [-12.242, 11.463, 17.618], [-14.454, 13.734, 17.619], [-5.306, 13.276, 17.615], [-10.2, 13.612, 17.621], [-12.241, 15.795, 17.622], [-7.879, 7.027, 17.621], [-7.263, 15.514, 17.613], [-14.816, 9.455, 17.626], [-14.637, 9.46, 19.622], [-16.762, 11.772, 19.687], [-7.888, 7.007, 19.681], [-10.035, 9.286, 19.679], [-12.239, 11.479, 19.661], [-14.444, 13.765, 19.678], [-7.713, 11.322, 19.645], [-10.013, 13.586, 19.623], [-12.179, 15.794, 19.692], [-5.358, 13.285, 19.691], [-7.498, 15.533, 19.597], [-14.512, 11.609, 19.623], [-5.474, 11.139, 19.646], [-7.808, 9.167, 19.64], [-9.987, 11.438, 19.609], [-12.231, 13.637, 19.65], [-14.358, 15.919, 19.659], [-7.628, 13.43, 19.588], [-9.894, 15.672, 19.584], [-16.864, 9.639, 19.654], [-5.29, 15.435, 19.661], [-12.297, 9.355, 19.586], [-14.497, 11.649, 21.742], [-5.492, 11.146, 21.742], [-7.816, 9.134, 21.742], [-9.994, 11.398, 21.742], [-12.173, 13.662, 21.742], [-14.352, 15.926, 21.742], [-7.67, 13.41, 21.742], [-9.849, 15.675, 21.742], [-16.821, 9.637, 21.742], [-5.346, 15.423, 21.742], [-12.318, 9.385, 21.742], [-16.748, 11.775, 21.742], [-7.743, 11.272, 21.742], [-10.067, 9.259, 21.742], [-12.246, 11.524, 21.742], [-14.424, 13.788, 21.742], [-5.419, 13.285, 21.742], [-9.922, 13.536, 21.742], [-12.1, 15.8, 21.742], [-7.888, 6.995, 21.742], [-7.598, 15.549, 21.742], [-14.57, 9.511, 21.742], [-14.57, 9.511, 23.855], [-16.748, 11.775, 23.855], [-7.888, 6.995, 23.855], [-10.067, 9.259, 23.855], [-12.246, 11.524, 23.855], [-14.424, 13.788, 23.855], [-7.743, 11.272, 23.855], [-9.922, 13.536, 23.855], [-12.1, 15.8, 23.855], [-5.419, 13.285, 23.855], [-7.598, 15.549, 23.855], [-14.497, 11.649, 23.855], [-5.492, 11.146, 23.855], [-7.816, 9.134, 23.855], [-9.994, 11.398, 23.855], [-12.173, 13.662, 23.855], [-14.352, 15.926, 23.855], [-7.67, 13.41, 23.855], [-9.849, 15.675, 23.855], [-16.821, 9.637, 23.855], [-5.346, 15.423, 23.855], [-12.318, 9.385, 23.855]]}, "structure_relaxed_by_DFT": {"cell_angstrom": [[4.793, 8.302, 0.0], [-11.184, 2.767, 0.0], [0.0, 0.0, 29.355]], "elements": ["S", "S", "S", "S", "S", "S", "S", "S", "S", "S", "S", "S", "Ti", "Ti", "Ti", "Ti", "Ti", "Ti", "Ti", "Ti", "Ti", "Ti", "Ti", "Ti", "C", "C", "C", "C", "C", "C", "C", "C", "C", "C", "C", "C", "Ti", "Ti", "Ti", "Ti", "Ti", "Ti", "Ti", "Ti", "Ti", "Ti", "Ti", "Ti", "S", "S", "S", "S", "S", "S", "S", "S", "S", "S", "S", "S", "Ti", "Ti", "Ti", "Ti", "Ti", "Ti", "Ti", "Ti", "Ti", "Ti", "Ti", "Ti", "C", "C", "C", "C", "C", "C", "C", "C", "C", "C", "C", "C", "Ti", "Ti", "Ti", "Ti", "Ti", "Ti", "Ti", "Ti", "Ti", "Ti", "Ti", "Ti", "Ti", "Ti", "Ti", "Ti", "Ti", "Ti", "Ti", "Ti", "Ti", "Ti", "Ti", "N", "N", "N", "N", "N", "N", "N", "N", "N", "N", "N", "Ti", "Ti", "Ti", "Ti", "Ti", "Ti", "Ti", "Ti", "Ti", "Ti", "Ti", "N", "N", "N", "N", "N", "N", "N", "N", "N", "N", "N", "Ti", "Ti", "Ti", "Ti", "Ti", "Ti", "Ti", "Ti", "Ti", "Ti", "Ti", "N", "N", "N", "N", "N", "N", "N", "N", "N", "N", "N", "Ti", "Ti", "Ti", "Ti", "Ti", "Ti", "Ti", "Ti", "Ti", "Ti", "Ti", "N", "N", "N", "N", "N", "N", "N", "N", "N", "N", "N"], "positions_angstrom": [[-6.341, 7.355, 14.929], [-3.173, 7.477, 14.892], [-0.018, 7.353, 14.928], [-7.982, 4.651, 14.944], [-4.707, 4.625, 14.89], [-1.654, 4.632, 14.856], [1.555, 4.589, 14.928], [-4.831, 10.214, 14.936], [-6.349, 1.917, 14.936], [-3.166, 1.764, 14.905], [-0.098, 1.857, 14.904], [3.185, 7.291, 14.92], [-7.985, 6.467, 13.37], [-4.754, 6.484, 13.354], [-1.617, 6.47, 13.343], [-9.601, 3.72, 13.373], [-6.374, 3.721, 13.366], [-3.184, 3.666, 13.337], [-0.048, 3.699, 13.35], [-6.381, 9.22, 13.365], [-3.189, 9.273, 13.366], [0.004, 9.224, 13.362], [-1.616, 0.881, 13.345], [1.581, 6.438, 13.355], [-4.784, 8.323, 12.177], [-1.602, 8.324, 12.168], [1.586, 8.282, 12.17], [-6.382, 5.549, 12.183], [-3.193, 5.543, 12.152], [-0.014, 5.533, 12.162], [3.195, 5.526, 12.181], [-7.988, 2.798, 12.186], [-4.793, 2.767, 12.172], [-1.604, 2.753, 12.153], [1.59, 2.774, 12.181], [4.794, 8.299, 12.177], [-6.387, 7.384, 11.076], [-3.194, 7.398, 11.062], [-0.009, 7.382, 11.066], [-7.987, 4.626, 11.078], [-4.793, 4.618, 11.069], [-1.604, 4.613, 11.052], [1.595, 4.609, 11.073], [-4.789, 10.16, 11.076], [-6.396, 1.862, 11.072], [-3.202, 1.832, 11.061], [-0.001, 1.84, 11.07], [3.195, 7.366, 11.069], [-7.989, 6.457, 9.363], [-4.793, 6.457, 9.363], [-1.598, 6.457, 9.363], [-9.586, 3.69, 9.363], [-6.391, 3.69, 9.363], [-3.195, 3.69, 9.363], [0.0, 3.69, 9.363], [-6.391, 9.224, 9.363], [-3.195, 9.224, 9.363], [0.0, 9.224, 9.363], [-1.598, 0.922, 9.363], [1.598, 6.457, 9.363], [-6.391, 7.38, 7.686], [-3.195, 7.38, 7.686], [0.0, 7.38, 7.686], [-7.988, 4.612, 7.686], [-4.793, 4.612, 7.686], [-1.598, 4.612, 7.686], [1.598, 4.612, 7.686], [-4.793, 10.147, 7.686], [-6.391, 1.845, 7.686], [-3.195, 1.845, 7.686], [0.0, 1.845, 7.686], [3.196, 7.38, 7.686], [-4.793, 8.302, 6.503], [-1.598, 8.302, 6.503], [1.598, 8.302, 6.503], [-6.391, 5.535, 6.503], [-3.195, 5.535, 6.503], [0.0, 5.535, 6.503], [3.195, 5.535, 6.503], [-7.989, 2.768, 6.503], [-4.793, 2.768, 6.503], [-1.598, 2.768, 6.503], [1.598, 2.768, 6.503], [0.0, 0.0, 6.503], [-7.989, 6.458, 5.5], [-4.794, 6.458, 5.5], [-1.598, 6.458, 5.5], [-9.587, 3.69, 5.5], [-6.391, 3.69, 5.5], [-3.196, 3.69, 5.5], [-0.0, 3.69, 5.5], [-6.391, 9.225, 5.5], [-3.196, 9.225, 5.5], [-0.0, 9.225, 5.5], [-1.598, 0.923, 5.5], [1.597, 6.458, 5.5], [-14.556, 11.516, 17.435], [-5.332, 11.0, 17.435], [-7.872, 9.28, 17.435], [-10.059, 11.528, 17.43], [-12.343, 13.485, 17.431], [-14.357, 15.87, 17.458], [-7.22, 13.354, 17.374], [-10.355, 15.694, 17.361], [-17.002, 9.76, 17.418], [-5.162, 15.463, 17.421], [-11.955, 9.352, 17.38], [-16.766, 11.754, 17.495], [-7.67, 11.345, 17.503], [-9.954, 9.284, 17.48], [-12.255, 11.451, 17.487], [-14.454, 13.72, 17.504], [-5.293, 13.258, 17.489], [-10.25, 13.607, 17.51], [-12.264, 15.778, 17.492], [-7.875, 6.99, 17.518], [-7.212, 15.481, 17.494], [-14.856, 9.42, 17.505], [-14.676, 9.423, 19.477], [-16.773, 11.757, 19.545], [-7.877, 6.997, 19.547], [-10.006, 9.268, 19.543], [-12.271, 11.454, 19.526], [-14.429, 13.748, 19.55], [-7.694, 11.335, 19.511], [-10.02, 13.604, 19.473], [-12.204, 15.792, 19.555], [-5.339, 13.273, 19.554], [-7.47, 15.513, 19.437], [-14.512, 11.585, 19.446], [-5.46, 11.124, 19.475], [-7.804, 9.165, 19.475], [-9.986, 11.432, 19.435], [-12.241, 13.621, 19.492], [-14.361, 15.904, 19.508], [-7.614, 13.424, 19.434], [-9.917, 15.662, 19.436], [-16.877, 9.629, 19.491], [-5.275, 15.425, 19.502], [-12.277, 9.34, 19.419], [-14.499, 11.639, 21.588], [-5.493, 11.136, 21.588], [-7.817, 9.123, 21.588], [-9.996, 11.388, 21.588], [-12.175, 13.652, 21.588], [-14.353, 15.916, 21.588], [-7.672, 13.4, 21.588], [-9.851, 15.664, 21.588], [-16.823, 9.626, 21.588], [-5.348, 15.413, 21.588], [-12.32, 9.375, 21.588], [-16.75, 11.765, 21.588], [-7.745, 11.262, 21.588], [-10.069, 9.249, 21.588], [-12.247, 11.513, 21.588], [-14.426, 13.778, 21.588], [-5.421, 13.274, 21.588], [-9.923, 13.526, 21.588], [-12.102, 15.79, 21.588], [-7.89, 6.985, 21.588], [-7.599, 15.538, 21.588], [-14.571, 9.501, 21.588], [-14.571, 9.501, 23.701], [-16.75, 11.765, 23.701], [-7.89, 6.985, 23.701], [-10.069, 9.249, 23.701], [-12.247, 11.513, 23.701], [-14.426, 13.778, 23.701], [-7.745, 11.262, 23.701], [-9.923, 13.526, 23.701], [-12.102, 15.79, 23.701], [-5.421, 13.274, 23.701], [-7.599, 15.538, 23.701], [-14.499, 11.639, 23.701], [-5.493, 11.136, 23.701], [-7.817, 9.123, 23.701], [-9.996, 11.388, 23.701], [-12.175, 13.652, 23.701], [-14.353, 15.916, 23.701], [-7.672, 13.4, 23.701], [-9.851, 15.664, 23.701], [-16.823, 9.626, 23.701], [-5.348, 15.413, 23.701], [-12.32, 9.375, 23.701]]}, "run_times": ["search of a film's placings with PET-MAD (184 atoms): 174 s on 16 vCPUs (AMD EPYC).", "r²SCAN+rVV10 relaxation of a slab, 5 runs (88 to 184 atoms): 39 to 735 s each on 16 vCPUs (AMD EPYC)."]}